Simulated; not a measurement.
{"formula": "FeU2Se5", "space_group": "C2/c", "property": "effective masses", "method": {"name": "r²SCAN without spin–orbit coupling or phonons, as the bare bands' conductivity masses, averaged over each edge's carriers at 300 K", "program": "The DFT code and BoltzTraP2 26.3.1"}, "notes": ["A carrier's mass is the harmonic mean over directions.", "The distance to the next band is the least at one k-point, among the states within 0.1 eV of the edge.", "The moments are held in their order, which a real crystal may have lost at 300 K. Another order, even of nearly the same energy, can halve or double a heavy mass.", "In reality an actinide's 5f bands are much changed by spin–orbit coupling and by correlation, which are left out, so the figures for any edge that is made of them are only a rough guide.", "Coordinates of k are in the reciprocal axes of the conventional cell.", "The remaining notes are on the crystal's structure and ground state.", "A partly filled 5f shell has several states in r²SCAN, and a calculation can end in one that is up to 0.1 eV per atom above the lowest, with another gap and another ranking of the magnetic orders.", "The ground state's moments on uranium are the spins alone, without the orbital moments that spin–orbit coupling brings. The real moments on uranium, and their order, may be quite different, or they may vanish.", "r²SCAN puts the filled 5f levels of uranium too high and the empty ones too low, so the real gap may be much wider than r²SCAN's.", "r²SCAN can choose the wrong magnetic order, or give one to a crystal that really has none."], "caution": "Some of these results are doubtful; see the notes after them.", "structure": {"cell": {"a": 15.507, "b": 6.704, "c": 7.316, "beta": 98.13}, "sites": [["Fe", "4c", 0.25, 0.25, 0], ["U", "8f", 0.1062, 0.2178, 0.5876], ["Se", "4e", 0, 0.0785, 0.25], ["Se", "8f", 0.0914, 0.3833, 0.9321], ["Se", "8f", 0.2191, 0.0784, 0.3136]], "relaxed_in": "r²SCAN", "starting_structure": "a calculated one from the Materials Project"}, "values": {"electron_mass_mₑ": 11, "electron_masses_by_direction_mₑ": {"at 10° from the normal to the ab plane": 6.6, "at 10° from a": 12, "along b": 23}, "electron_density_of_states_mass_mₑ": 14, "effective_density_of_conduction_states_at_300_K_per_cm3": 1.2e+21, "conduction_bottom_at": "near k = (0.41, 0.15, 0.42)", "distance_to_the_next_conduction_band_of_its_spin_eV": 0.01, "hole_mass_mₑ": 0.51, "hole_masses_by_direction_mₑ": {"at 2° from the normal to the bc plane": 0.23, "along b": 0.97, "at 2° from c": 1.9}, "hole_density_of_states_mass_mₑ": 0.62, "effective_density_of_valence_states_at_300_K_per_cm3": 1.2e+19, "valence_top_at": "Γ", "distance_to_the_next_valence_band_of_its_spin_eV": 0.22}, "ground_state": {"method": "r²SCAN", "program": "dft", "energy_above_hull_meV_per_atom": 12, "magnetic_order": "antiferromagnetic"}, "notes_on_the_results": {"notes": ["HSE06 puts the conduction bottom at zone-boundary point k = (0.5, 0.5, 0), so the electrons' masses may differ from these.", "The gap of these bands, 0.39 eV, is well under HSE06's, 1.17, so a light band's mass is probably too light.", "The real crystal may be a metal, without these band edges."], "on_the_method": {"known_error": "We have no test on magnets or on bands as narrow as its electrons', whose masses depend strongly on the functional, and whose real carriers often hop as small polarons."}}, "run_times": {"this_property": ["r²SCAN single point with band energies, 6 runs (16 atoms, 120 k-points, spin-polarised): from 54 s (bands at 1 k-point) to 2.3 min (bands at 320 k-points) on 16 vCPUs (AMD EPYC), summing to 10 min.", "BoltzTraP2, band interpolation and Boltzmann transport (16 atoms, 24 bands, 593 irreducible k-points): 14 s on 4 vCPUs (AMD EPYC).", "Together these used 2.7 vCPU-hours."]}}